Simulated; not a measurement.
{"formula": "Hf6AuAl2", "space_group": "P-62m", "property": "electric field gradients and quadrupole couplings", "method": {"name": "r²SCAN", "program": "our DFT code", "known_error": "These runs use's own PAW data, which differ from the ground state's."}, "notes": ["The gradients are for atoms at rest. Vzz is the tensor's principal value of largest size. A coupling is the size of eQVzz/h, for the isotope's tabulated quadrupole moment Q (Stone, IAEA, INDC(NDS)-0833, 2021). A site's number counts its element's sites in the structure's order.", "Spin–orbit coupling is left out, which can move the gradients at and beside Hf and Au. In our tests it moved some heavy elements' by next to nothing, and Bi's in Bi₂Se₃ by over half."], "caution": "Some of these results are doubtful; see the notes after them.", "values": {"sites": {"Hf1": {"Vzz_1e21_V_per_m2": -20.1, "asymmetry": 0.65, "isotope": "177Hf", "quadrupole_coupling_size_MHz": 1641, "highest_NQR_line_MHz": 336}, "Hf2": {"Vzz_1e21_V_per_m2": -9.09, "asymmetry": 0.47, "isotope": "177Hf", "quadrupole_coupling_size_MHz": 741, "highest_NQR_line_MHz": 155}, "Au": {"Vzz_1e21_V_per_m2": 44.1, "asymmetry": 0.0, "Vzz_axis": "along c", "isotope": "197Au", "quadrupole_coupling_size_MHz": 583, "highest_NQR_line_MHz": 292}, "Al": {"Vzz_1e21_V_per_m2": 3.47, "asymmetry": 0.0, "isotope": "27Al", "quadrupole_coupling_size_MHz": 12.3, "highest_NQR_line_MHz": 3.69}}}, "structure": {"cell": {"a": 7.939, "c": 3.358}, "sites": [["Hf", "3f", 0.398, 0, 0], ["Hf", "3g", 0.7256, 0, 0.5], ["Au", "1a", 0, 0, 0], ["Al", "2d", "1/3", "2/3", 0.5]], "relaxed_in": "r²SCAN", "starting_structure": "a calculated one from the Alexandria database"}, "ground_state": {"method": "r²SCAN", "program": "our DFT code", "energy_above_hull_meV_per_atom": 26, "magnetic_order": "none"}, "repeats": [{"of": "a calculation of field gradients", "report": ["Electric field gradients at Au, by VASP in r²SCAN, for the crystal at rest. Vzz is the tensor's principal value of largest size, in 10²¹ V/m², and η its asymmetry. C_Q is the size of eQVzz/h, for ¹⁹⁷Au, which has spin 3/2 and Q = +547 mb. Every atom is held where it was in our DFT code's calculation of the field gradients.", "Au: Vzz = +45.8 along c and η = 0, so ¹⁹⁷Au has C_Q = 606 MHz and its NQR line at 303 MHz.", "Vzz at other sites: Hf1 −20.9, Hf2 −10.1, Al +3.36.", "Spin–orbit coupling is left out, which can move the gradients at and beside Hf and Au.", "The number of sites follows from the structure, which the repeat holds, so it isn't checked.", "In our repeats of about 150 crystals, VASP's gradients of over 10²¹ V/m² at Os to Hg differed in size from those of our DFT code by a median 19%, and were the larger four times in five."]}], "notes_on_the_results": {"notes": ["By Löwdin's projections in our DFT code, Au's d orbitals hold 9.37 electrons, and dxy + dx²−y² − (dxz + dyz)/2 − dz² is −0.03, with z along the axis of Vzz. These counts move charge from anions to cations, so they compare only between sites with like neighbours, and to about 0.03 electron. A positive imbalance makes Vzz more positive, but uneven p orbitals, which aren't counted, often outweigh it.", "The gradient at Au is less sure than the known error says. Those of linear gold(I) were 11 to 38% too small, and those of square-planar gold(III) up to 1.9 mm/s off, most of all where the measured one is near zero.", "At Hf1, Hf2 and Al, a coarser mesh of k-points may change the gradient by up to a quarter, or by 0.04 × 10²¹ V/m² where it is small."]}, "run_times": {"this_property": ["Our DFT code, r²SCAN single point with electric field gradients (9 atoms, 2,904 k-points): 4.2 min on 4 vCPUs (Intel Xeon).", "Our DFT code, r²SCAN single point with electric field gradients on a coarser k-mesh as a check (9 atoms, 1,216 k-points): 77 s on 4 vCPUs (Intel Xeon).", "Our DFT code, r²SCAN single point (9 atoms, 735 k-points): 56 s on 4 vCPUs (AMD EPYC).", "Together these used 25 vCPU-minutes."]}}